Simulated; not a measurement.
{"formula": "Y3Ni7Si2", "space_group": "R-3m", "property": "electric field gradients and quadrupole couplings", "method": {"name": "r²SCAN", "program": "our DFT code", "known_error": "In our tests on 74 crystals, 83 quadrupole couplings of various elements lay typically 10% from the measured ones, and within 25% four times in five, though small ones can be far off."}, "notes": ["The gradients are for atoms at rest. Vzz is the tensor's principal value of largest size. A coupling is the size of eQVzz/h, for the isotope's tabulated quadrupole moment Q (Stone, IAEA, INDC(NDS)-0833, 2021). A site's number counts its element's sites in the structure's order."], "caution": "Some of these results are doubtful; see the notes after them.", "values": {"sites": {"Y1": {"Vzz_1e21_V_per_m2": 4.69, "asymmetry": 0.0}, "Y2": {"Vzz_1e21_V_per_m2": -0.41, "asymmetry": 0.0}, "Ni1": {"Vzz_1e21_V_per_m2": -3.62, "asymmetry": 0.0, "Vzz_axis": "along c", "isotope": "61Ni", "quadrupole_coupling_size_MHz": 14.2, "highest_NQR_line_MHz": 7.1}, "Ni2": {"Vzz_1e21_V_per_m2": -0.94, "asymmetry": 0.36, "Vzz_axis": "at 24° to its shortest bond (to Si)", "isotope": "61Ni", "quadrupole_coupling_size_MHz": 3.67, "highest_NQR_line_MHz": 1.87}, "Si": {"Vzz_1e21_V_per_m2": -3.68, "asymmetry": 0.0}}}, "structure": {"cell": {"a": 5.106, "c": 23.051}, "sites": [["Y", "3a", 0, 0, 0], ["Y", "6c", 0, 0, 0.1419], ["Ni", "3b", 0, 0, 0.5], ["Ni", "18h", 0.1645, 0.8355, 0.4108], ["Si", "6c", 0, 0, 0.3318]], "relaxed_in": "r²SCAN", "starting_structure": "a calculated one from the Alexandria database"}, "ground_state": {"method": "r²SCAN", "program": "our DFT code", "energy_above_hull_meV_per_atom": 48, "magnetic_order": "none"}, "notes_on_the_results": {"notes": ["By Löwdin's projections, Ni1's d orbitals hold 8.85 electrons, and dxy + dx²−y² − (dxz + dyz)/2 − dz² is +0.07, with z along the axis of Vzz; Ni2's d orbitals hold 8.85 electrons, and dxy + dx²−y² − (dxz + dyz)/2 − dz² is +0.07, with z along the axis of Vzz. These counts move charge from anions to cations, so they compare only between sites with like neighbours, and to about 0.03 electron. A positive imbalance makes Vzz more positive, but uneven p orbitals, which aren't counted, often outweigh it.", "The gradient at Ni1 and Ni2 is less sure than the known error says. In our repeats of gradients over 0.3 × 10²¹ V/m² that passed our other checks, our DFT code's and VASP's sizes differed by over a quarter at 17 of 48 sites of Ni and 12 of 44 of Ir, against 4% of all others.", "At Y1, Y2 and Si, a coarser mesh of k-points may change the gradient by up to a quarter, or by 0.04 × 10²¹ V/m² where it is small."]}, "run_times": {"this_property": ["Our DFT code, r²SCAN single point with electric field gradients (12 atoms, 1,323 k-points): 16 s on 16 vCPUs (AMD EPYC).", "Our DFT code, r²SCAN single point with electric field gradients (12 atoms, 500 k-points): 16 s on 4 vCPUs (AMD EPYC).", "Our DFT code, r²SCAN single point (12 atoms, 500 k-points): 17 s on 4 vCPUs (AMD EPYC).", "Together these used 6.5 vCPU-minutes."]}}